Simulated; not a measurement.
{"formula": "NpO(AsO4)", "space_group": "C2/c", "property": "magnetic ground state among collinear orders", "method": {"name": "r²SCAN", "program": "dft", "known_error": "On compounds of Ce, Yb and the actinides in our tests, it told rightly whether a magnet has a net moment or is an antiferromagnet in 29 of 41, and gave moments to 30 of 43 that have no magnetic order."}, "notes": ["The moments are spins alone, and a site's is that within a sphere whose radius is about 0.4 of its atom's shortest bond.", "The values with spin–orbit coupling rest on a further run, with no atom moved and the spins started along c. All the others leave it out. A small change in an actinide's spin doesn't show that the coupling matters little.", "A partly filled 5f shell has several states in r²SCAN, and a calculation can end in one that is up to 0.1 eV per atom above the lowest, with another gap and another ranking of the magnetic orders.", "The moments on neptunium are the spins alone, without the orbital moment, which opposes the spin and is usually as large or larger. The real moments on neptunium, and their order, may be quite different, or they may vanish.", "r²SCAN puts the filled 5f levels of neptunium too high and the empty ones too low, so the real gap may be much wider than r²SCAN's, as it was by 1.5 to 2 eV in our tests of three dioxides.", "With spin–orbit coupling a gap in r²SCAN is usually too narrow, so it needn't be nearer the real one than the gap without."], "caution": "Some of these results are doubtful; see the notes after them.", "values": {"magnetic_order": "antiferromagnetic", "kind_of_order_is_decided_in_this_method": true, "net_moment_μB_per_formula_unit": 0.0, "site_moments_μB": {"Np": [1.8, -1.8]}, "with_spin_orbit": {"sizes_of_spin_moments_μB": {"Np": 1.7}}, "without_it_on_the_same_k_points": {"sizes_of_spin_moments_μB": {"Np": 1.8}}, "list_of_orders": [{"order": "the ground state's order (spins opposed in all of the Np–Np pairs at 4.00 Å, none at 5.64 Å and all at 5.71 Å)", "energy_meV_per_magnetic_atom": -18.4}, {"order": "spins opposed in all of the Np–Np pairs at 4.00 Å, all at 5.64 Å and none at 5.71 Å", "energy_meV_per_magnetic_atom": -17.3}, {"order": "spins opposed in half of the Np–Np pairs at 4.00 Å, half at 5.64 Å and half at 5.71 Å", "energy_meV_per_magnetic_atom": -8.1}, {"order": "spins opposed in half of the Np–Np pairs at 4.00 Å, half at 5.64 Å and all at 5.71 Å", "energy_meV_per_magnetic_atom": -8.0}, {"order": "parallel spins", "energy_meV_per_magnetic_atom": 0}]}, "structure": {"cell": {"a": 8.258, "b": 7.882, "c": 8.01, "beta": 120.48}, "sites": [["Np", "4a", 0, 0, 0], ["As", "4e", 0, 0.3877, 0.25], ["O", "4e", 0, 0.944, 0.25], ["O", "8f", -0.0123, 0.2638, 0.0708], ["O", "8f", 0.1922, 0.5105, 0.3427]], "relaxed_in": "r²SCAN", "starting_structure": "a calculated one from the Alexandria database"}, "ground_state": {"method": "r²SCAN", "program": "dft", "energy_above_hull_meV_per_atom": 0}, "notes_on_the_results": {"notes": ["By their coarse meshes of k-points, the list's energies can be several meV off.", "Spins are opposed in all of the Np–Np pairs at 4.00 Å and in none at 5.64 Å. The spins form alternating (1 0 −1) layers, 3.5 Å apart. The pairs that O bridges at over 140° are Np–O–Np at 4.00 Å (155°), all opposed.", "This is the lowest state found from nine collinear starts. The list's distances and energies, per Np, are from rougher runs with fewer k-points, on the structure relaxed from parallel spins. With the full k-points, and relaxed only where that promised a gain, this state lies 18.5 meV per Np below parallel spins. Relaxing this order promised next to no gain, so its structure is the one to which the parallel start relaxed. The list leaves out further states, from −7.6 up."]}}